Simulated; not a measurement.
{"formula": "Pb2EuAtF5", "space_group": "P4/nmm", "property": "relaxed structure and formation energy", "method": {"name": "r²SCAN", "program": "dft", "known_error": "On oxides and halides in our tests, it missed measured formation enthalpies by 0.07 eV per atom and volumes by 1% on average."}, "notes": ["DFT took every step of the relaxation. No distortion of lower symmetry was looked for, except any that an order of spins or orbitals brings, so the crystal may be unstable against one.", "The values with spin–orbit coupling rest on a further run, with no atom moved and the spins started along c. All the others leave it out. In our tests on four compounds of Pb, formation energies lay 0.12 eV per atom below measured enthalpies on average without the coupling, and 0.03 below with it.", "The hull is built from a list of measured and predicted phases of these elements, in the same method. Most of those were relaxed by a learned potential and then loosely by DFT, which in a few left the potential's cell as it was.", "A label such as Pb1 counts that element's sites, in the structure's order.", "Our list of phases has no other structure of this formula, so none was compared.", "Nearly all the compounds of At from which the hull is built are copies of like elements' compounds, so a missing competing phase is likelier than usual.", "r²SCAN can make the volume of a compound of divalent Eu 5% too small. Spin–orbit coupling, left out unless a result names it, is strong in At. In our r²SCAN tests it raised four astatides' formation energies by 0.2 eV per At atom, lowered KAtF₄'s by as much, and narrowed the astatides' gaps by up to 0.9 eV.", "Astatine has no stable isotope, so this crystal is radioactive.", "Going by its formulas, the lowest mixture of competing phases holds more trivalent Eu than the crystal does. r²SCAN binds that ion too weakly, and so puts the crystal too low against that mixture, by up to about 30 meV per atom.", "r²SCAN can choose the wrong magnetic order in a metal."], "caution": "Some of these results are doubtful; see the notes after them.", "values": {"formation_energy_eV_per_atom": -2.722, "energy_above_hull_meV_per_atom": 83, "band_gap_eV": 0.0, "states_at_fermi_level_per_eV_per_atom": null, "unenhanced_sommerfeld_coefficient_mJ_per_K2_per_mol_of_atoms": null, "density_g_per_cm3": 8.12, "volume_Å3_per_atom": 19.79, "magnetic_order": "ferromagnetic", "kind_of_order_is_decided_in_this_method": false, "net_moment_μB_per_formula_unit": 6.99, "formation_energy_with_spin_orbit_eV_per_atom": -2.63, "band_gap_with_spin_orbit_eV": 0.0, "states_at_fermi_level_with_spin_orbit_per_eV_per_atom": null, "dimensions_of_bonding": 3, "is_polar": false, "nearest_neighbours_Å": {"Pb–F": 2.26, "Eu–F": 2.66, "Pb–At": 3.66}, "neighbours": {"Pb1": "5 F (1 at 2.26 and 4 at 2.41 Å) and 4 At at 3.86 Å", "Pb2": "4 F at 2.38 Å and 4 At at 3.66 Å [PbF₄At₄ square antiprism; 1 more F at 3.06 Å]", "Eu": "12 F (8 at 2.66 and 4 at 3.02 Å) [distorted EuF₁₂ cuboctahedron]", "At": "8 Pb (4 at 3.66 and 4 at 3.86 Å)", "F1": "1 Pb at 2.26 Å and 4 Eu at 3.02 Å", "F2": "2 Pb at 2.38 and 2.41 Å (126° apart) and 2 Eu at 2.66 Å"}, "shortest_distances_of_other_pairs_Å": {"Pb–Eu": 3.91}, "lowest_mixture_of_other_formulas": [{"formula": "Pb4AtF7", "space_group": "Cmcm", "share_of_atoms": 0.476, "formation_energy_eV_per_atom": -2.313, "structure_is_by_analogy": true}, {"formula": "Eu2F5", "space_group": "C2/c", "share_of_atoms": 0.389, "formation_energy_eV_per_atom": -4.216, "structure_is_from": "our own calculations"}, {"formula": "PbAt2", "space_group": "R-3m", "share_of_atoms": 0.107, "formation_energy_eV_per_atom": -0.602, "structure_is_by_analogy": true}, {"formula": "Pb", "share_of_atoms": 0.028}], "energy_above_that_mixture_meV_per_atom": 83}, "structure": {"origin_choice": 2, "cell": {"a": 6.021, "c": 9.828}, "sites": [["Pb", "2c", 0.25, 0.25, 0.2542], ["Pb", "2c", 0.25, 0.25, 0.7123], ["Eu", "2a", 0.75, 0.25, 0], ["At", "2b", 0.75, 0.25, 0.5], ["F", "2c", 0.25, 0.25, 0.0242], ["F", "8j", 0.0116, 0.0116, 0.8388]], "relaxed_in": "r²SCAN", "before_relaxation": {"source": "a guess, made by putting other elements into another crystal's structure, with its cell estimated from like compounds, by learned potentials and a fit to DFT's volumes", "space_group": "P4/nmm", "origin_choice": 2, "cell": {"a": 5.951, "c": 10.294}, "sites": [["Pb", "2c", 0.25, 0.25, 0.2583], ["Pb", "2c", 0.25, 0.25, 0.7065], ["Eu", "2a", 0.75, 0.25, 0], ["At", "2b", 0.75, 0.25, 0.5], ["F", "2c", 0.25, 0.25, 0.0261], ["F", "8j", 0.0122, 0.0122, 0.8378]]}}, "notes_on_the_results": {"notes": ["Through its 5 F, Pb1 shares faces with 4 Eu, and corners with 4 Pb (Pb–F–Pb 126°). Through its 4 F, Pb2 shares edges with 4 Eu, and corners with 4 Pb (Pb–F–Pb 126°). Through its 12 F, Eu shares faces with 4 Pb and 4 Eu, edges with 4 Pb, and corners with 4 Eu. That count leaves out At.", "The formation energy is relative to fcc Pb, distorted bcc Eu (antiferromagnetic in r²SCAN), solid At₂ (a calculated form, as the solid has never been made) and F₂ molecules.", "The relaxed crystal is itself among the listed phases, one built by analogy with a form of BaPb₂IF₅.", "The magnetic order is undecided, since the lowest states are too close to rank with confidence.", "It has no gap, as the valence and conduction bands overlap, by at least 0.15 eV. r²SCAN puts europium's filled 4f states too high, which often closes a gap, and then makes its magnetic order unreliable. In that functional the crystal's electrons nearly fill whole bands, so the real one may well be a semiconductor.", "With spin–orbit coupling it has no gap, as the valence and conduction bands, of both spins together, overlap by at least 0.07 eV. Without it there is none, as they overlap by at least 0.02 eV. The two overlaps come from different k-points, so a change in them needn't all be the coupling's.", "No value is given for the states at the Fermi level or the Sommerfeld coefficient, since the states vary too steeply with energy there for an average to describe them."]}, "run_times": {"relaxation_and_ground_state": ["r²SCAN single point, 9 runs (18 atoms, spin-polarised): from 74 s (75 k-points, light settings) to 2.6 min (36 k-points, light settings) on 4 vCPUs (Intel Xeon), summing to 18 min.", "r²SCAN single point, 6 runs (36 atoms, 32 k-points, spin-polarised, light settings): 44 s to 2.0 min each on 16 vCPUs (Intel Xeon), summing to 6.8 min.", "r²SCAN relaxation, 3 runs (spin-polarised): from 37 s (18 atoms, 256 k-points, 2 steps) to 8.6 min (18 atoms, 100 k-points, 21 steps) on 16 vCPUs, summing to 13 min.", "r²SCAN single point with band energies, 4 runs (18 atoms, 256 k-points, spin-polarised): from 24 s (bands at 3 k-points) to 2.9 min (bands at 234 k-points) on 16 vCPUs, summing to 5.9 min.", "r²SCAN single point with density of states (18 atoms, 75 k-points, 600-point k-mesh for the density of states, spin-polarised): 69 s on 16 vCPUs (Intel Xeon).", "r²SCAN+SOC single point with density of states (18 atoms, 75 k-points, 600-point k-mesh for the density of states): 23 min on 16 vCPUs (Intel Xeon).", "r²SCAN+SOC single point with band energies (18 atoms, 75 k-points, bands at 16 k-points): 11 min on 16 vCPUs (Intel Xeon).", "Together these used 17 vCPU-hours."]}}